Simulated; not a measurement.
{"formula": "Ti2Pt2GaSb", "space_group": "I-42d", "property": "orbital make-up of the electronic states", "method": {"name": "r²SCAN, with Löwdin's projections of the states", "program": "our DFT code", "known_error": "In our tests on 61 crystals, our DFT code and VASP agreed within 0.05 eV on a centre and 1 point on a share nine times in ten, but another choice of orbitals often changes a share by 10 to 60% of itself, and typically moves a centre by 0.1 eV, or by 0.3 for an early metal's d and 0.7 for a metal's p."}, "notes": ["Our DFT code projects the states on free atoms' orbitals, made orthogonal by Löwdin's method, and our own script averages over energy, so counts and shares are approximate.", "A shell's centre is the mean energy of the middle 80% of its filled states, over all its element's atoms, and its marks are the means around their 10% and 90% points. Its count includes its share of the bonds, so a formally empty shell has one too.", "Energies are from the valence-band top, and states are counted down to −12 eV, or −17 for Ti 3d, Ga 4s, Ga 4p, Sb 5s and Sb 5p. A shell may have gaps between its marks, so its centre is a mean and needn't be a level. Weight in a distant band can pull a mark far out, and the centre too.", "The shares of the highest filled and the lowest empty state are means over any states that are degenerate with them. Those within 0.3 eV can differ, since a flatter band nearby can outweigh that state.", "The rest of the states lies in shells that aren't named, such as most elements' outer s, or in no orbital, as between the atoms. Most metals' empty p shells aren't projected on, so their neighbours' counts and shares take in part of that weight.", "These states are calculated without spin–orbit coupling, which would split Pt 5d and Sb 5p.", "The remaining notes are on the crystal's structure and ground state.", "In an intermetallic compound, boride, carbide or silicide of a transition metal, the gap in r²SCAN can be too wide as well as too narrow.", "With spin–orbit coupling a gap in r²SCAN is usually too narrow, so it needn't be nearer the real one than the gap without."], "values": {"filled_shells": {"Ti 3d": {"electrons_per_atom": 2.8, "centre_eV": -1.76, "lower_mark_eV": -5.1, "upper_mark_eV": -0.2}, "Pt 5d": {"electrons_per_atom": 8.9, "centre_eV": -4.07, "lower_mark_eV": -5.5, "upper_mark_eV": -2.7}, "Ga 4s": {"electrons_per_atom": 1.3, "centre_eV": -6.39, "lower_mark_eV": -7.9, "upper_mark_eV": -2.2}, "Ga 4p": {"electrons_per_atom": 2.6, "centre_eV": -2.41, "lower_mark_eV": -5.4, "upper_mark_eV": -0.3}, "Sb 5s": {"electrons_per_atom": 1.6, "centre_eV": -10.13, "lower_mark_eV": -11.2, "upper_mark_eV": -3.8}, "Sb 5p": {"electrons_per_atom": 3.7, "centre_eV": -3.73, "lower_mark_eV": -6.0, "upper_mark_eV": -0.8}}, "shares_within_0.3_eV_of_the_valence_band_top_percent": {"Ti 3d": 69, "Ga 4p": 17, "Pt 5d": 5, "Sb 5p": 2, "the rest": 7}, "shares_within_0.3_eV_of_the_conduction_band_bottom_percent": {"Ti 3d": 84, "Pt 5d": 7, "Ga 4p": 3, "Sb 5p": 2, "the rest": 3}, "shares_of_the_highest_filled_state_percent": {"Ti 3d": 86, "Ga 4p": 5, "Pt 5d": 2, "the rest": 7}, "shares_of_the_lowest_empty_state_percent": {"Ti 3d": 96, "the rest": 3}}, "structure": {"cell": {"a": 6.087, "c": 12.15}, "sites": [["Ti", "8c", 0, 0, 0.2438], ["Pt", "8d", 0.2412, 0.25, 0.125], ["Ga", "4a", 0, 0, 0], ["Sb", "4b", 0, 0, 0.5]], "relaxed_in": "r²SCAN", "starting_structure": "a calculated one from the Open Quantum Materials Database"}, "ground_state": {"method": "r²SCAN", "program": "our DFT code", "energy_above_hull_meV_per_atom": 0, "magnetic_order": "none"}, "run_times": {"this_property": ["Our DFT code, r²SCAN single point with density of states (12 atoms, 6×6×6 k-mesh, 10×10×10 k-mesh for the density of states): 46 s on 16 vCPUs (AMD EPYC)."]}}